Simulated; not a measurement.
{"formula": "CsAg3S2", "space_group": "C2/m", "property": "large polarons", "method": {"name": "r²SCAN, by Fröhlich's model and Feynman's solution of it, from the band masses, the Born charges and the vibrations at Γ", "program": "dft", "known_error": "In our tests on six simple semiconductors and halides, the electrons' coupling lay within 20% of the value that follows from measurements in five (listed by Devreese, arXiv:cond-mat/0004497) and was half of it in CuCl (whose measured phonon we took from memory), and holes, edges of d or f bands and compounds of Pb, Bi or Po weren't tested."}, "notes": ["Masses are in electron masses, at the polar phonons' energy from each band edge, and α is the Fröhlich coupling. The model leaves out short-range forces, which can trap a carrier whatever its α.", "Here k is in the reciprocal vectors of the cell that is given.", "The remaining notes are on the crystal's structure and ground state.", "A real form can lie above another if it is made at high pressure or temperature. DFT can also misrank two forms, as r²SCAN puts rutile above anatase, and hcp Co above bcc.", "r²SCAN puts Cu's and Ag's filled d levels too high, so such a compound's gap is typically 0.6 to 1.1 eV too narrow, and can close."], "caution": "Some of these results are doubtful; see the notes after them.", "values": {"electron_frohlich_coupling": 1.18, "electron_polaron_binding_meV": 22, "electron_polaron_mass_m_e": 0.33, "hole_frohlich_coupling": 2.71, "hole_polaron_binding_meV": 52, "hole_polaron_mass_m_e": 2.0, "mean_longitudinal_polar_phonon_meV": 19}, "structure": {"cell": {"a": 16.147, "b": 4.325, "c": 9.118, "beta": 112.88}, "sites": [["Cs", "4i", 0.1343, 0, 0.0414], ["Ag", "4i", 0.0601, 0, 0.4056], ["Ag", "4i", 0.3104, 0, 0.5824], ["Ag", "4i", 0.4053, 0, 0.3561], ["S", "4i", 0.1918, 0, 0.689], ["S", "4i", 0.4769, 0, 0.7631]], "relaxed_in": "r²SCAN", "starting_structure": "a measured one from the Crystallography Open Database"}, "ground_state": {"method": "r²SCAN", "program": "dft", "energy_above_hull_meV_per_atom": 21, "magnetic_order": "none"}, "notes_on_the_results": {"notes": ["ε∞ is 6.33 and ε₀ is 13.2, and 1/ε∞ − 1/ε₀, as a mean over directions, is 0.0819. The longitudinal polar modes that screen most lie between 6 and 31 meV. One mean stands for them only roughly.", "Electrons, at Γ: the conductivity mass is 0.27, and α uses ⟨√m⟩² = 0.26. Summed over the polar modes, α is 1.18, and with a mean phonon of 19 meV the length √(ħ/2mω) is 27.9 Å. The polaron is bound by 22.5 meV, and its mass is 0.33.", "Holes, at the zone-boundary point k = (1, 0, −0.5): the conductivity mass is 0.80, and α uses ⟨√m⟩² = 1.4. Summed over the polar modes, α is 2.71, and with a mean phonon of 18 meV the length √(ħ/2mω) is 12.1 Å. The polaron is bound by 51.6 meV, and its mass is 2.0. With the band's anisotropy, the coupling adds to the polaron's mass, to first order, as α = 4.34 would in a round band. By direction and band, the masses run from about 0.32 to 24 or more, so one mass stands for them only roughly. At Γ the valence bands are within 0.03 eV of this edge, which a parabola with that conductivity mass wouldn't be, so the holes' values are rough.", "Each band within 0.12 eV of an edge is calculated out to 0.4 Å⁻¹ from it, and interpolated smoothly between the calculated directions. The conductivity mass is from the carriers' mean squared speed in those bands, by Boltzmann's weights. Their kT is set to two fifths of the phonons' energy, so that a parabolic band's current would be carried at that energy.", "For the coupling and the range of masses, a band is taken as a parabola in each direction, which understates α and the polaron's mass where it flattens further out. Where it doesn't reach the phonons' energy, the parabola is fitted where it comes nearest to that, and is rough. In the coupling, a split-off band counts by its Boltzmann factor at 300 K, or is left out if it's over 0.04 eV away and flat in some direction. A polaron's mass is the conductivity mass times the factor that Feynman's whole solution gives for the ellipsoid that best fits its band.", "With so narrow a calculated gap, ε∞ and a light band's mass can be far off, and the polarons' values with them.", "The remaining notes are on the crystal's structure and ground state.", "The crystal lies 21 meV per atom above another structure of this formula, one built by analogy with a form of CsAu₃S₂, in space group P-3m1."]}, "run_times": {"this_property": ["r²SCAN DFPT Γ-point phonons, permittivity and Born charges with their ground state (12 atoms, 144 k-points, further k-points of its own for the field's response): 2.0 min on 16 vCPUs (AMD EPYC).", "r²SCAN single point with band energies, 2 runs (12 atoms, 80 k-points, bands at 105 k-points): 8 to 12 s each on 16 vCPUs (AMD EPYC).", "r²SCAN single point with band energies, 3 runs (12 atoms, 80 k-points): from 9 s (bands at 20 k-points) to 11 s (bands at 15 k-points) on 4 vCPUs (AMD EPYC), summing to 30 s.", "r²SCAN single point with band energies, 7 runs (12 atoms, 80 k-points): from 13 s to 80 s (both of those: bands at 20 k-points) on 4 vCPUs (Intel Xeon), summing to 4.8 min.", "Together these used 59 vCPU-minutes."]}}